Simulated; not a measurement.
{"step": "Ti(N(CH3)2)2Cl2* → Ti(N(CH3)2)Cl2* + N(CH3)2*", "face": "Ti₅Si₃(0001)", "about": "Part of a network of reactions for the thermal atomic layer deposition of Ti5Si3 on itself. The slab was cut from the crystal at rev-vdW-DF2's lattice (a = 7.444, c = 5.105 Å), and is 7.7 Å thick, with its lowest 53% of atoms held and Si and Ti outermost. In rev-vdW-DF2 it had the lowest surface energy of 13 endings of 3 low-index faces that aren't polar, each in its smallest cell, at chemical potentials midway between those of the film's equilibria with its two neighbouring solids. It's a magnet in rev-vdW-DF2, with up to 0.3 μB on an atom, and the learned potentials that proposed its structures take no spin. In rev-vdW-DF2's tests of this slab with Cl, CO and an adatom, a finer k-mesh than the energies' moved an energy of adsorption by up to 0.005 eV (0.2%), and more held layers by 0.08 eV (3.8%), where the percentages are of those energies' mean size. The moments lie in the slab's held underside, and the calculated crystal has none. They vary by a few μB a cell with the method and the k-mesh, at little cost in energy. r²SCAN+rVV10 would make the clean slab a stronger magnet, and 10 meV an atom lower than without spin, but that state isn't used.", "method": "Plane-wave PAW DFT in our DFT code. rev-vdW-DF2 made the structures and vibrations, from starts that learned potentials proposed, and r²SCAN+rVV10, optB88-vdW and RPBE are single points on those structures. optB88-vdW is close kin to rev-vdW-DF2, so their agreement shows little, and RPBE has no dispersion, so it binds large fragments too weakly. A star marks what is adsorbed. Each fragment is alone in its cell on a clean face, where a film that grows is crowded and rough. Energies are electronic, with no zero-point energy unless they say so. The slab is Ti54Si36, with its lowest 48 atoms held, in a cell of 1.44 nm² by 25 Å, with a dipole correction. Its k-mesh is 2×2 shifted for structures and 3×3 shifted for energies, which are extrapolated from a Gaussian smearing of 0.2 eV. Each energy had a search for lower electronic states. rev-vdW-DF2's also tested for a magnet, and the other methods have spin only where it found one. Wavenumbers are with the slab held still, so by the reduced mass the stretch of a bond to one of its atoms is too low, by up to about half where that atom is much the lighter. Reactants and products are each at their lowest found, and apart, from runs that aren't among those timed here. For a metal complex that any cycle doses, a whole silane, H2, O2, O3 and N2O, that is only among the forms in which it lands from the gas. Free molecules and solids were relaxed in rev-vdW-DF2 too, in cells and meshes of their own, and each method has one cutoff for them and the slab. Atoms count as bonded within 1.22 times the sum of their covalent radii plus 0.1 Å, and hollows of different stacking aren't told apart.", "search": "The learned potential PET-MAD began 18 scans and 40 guesses with the bonds half made, and refined the lowest, which it also tried at 24 other places. Another learned potential climbed from 32 copies of the lowest tops. A second search began from a low pose of Ti(N(CH3)2)2Cl2* that DFT had relaxed, and DFT also tried pulling that apart. DFT tried 3 of the lowest paths, and a lower one may exist. Moves between sites and conformers are taken to be faster than the step. One calculator jumped between all these structures, which is the likely cause of any warning on its trajectory's energy.", "known_errors": ["Against 15 barriers of small molecules on Ru, Rh, Ir and NiAl, derived from measurements (three are those of functionals that match molecular beams, one of them RPBE), the mean absolute error was 0.41 eV (46% of the mean size) in rev-vdW-DF2, 0.50 (55%) in r²SCAN+rVV10, 0.35 (39%) in optB88-vdW and 0.16 (18%) in RPBE. On average rev-vdW-DF2 put the 7 from the gas 0.56 eV (77%) too low, the 5 splittings on the surface 0.29 eV (31%) too low and the 3 recombinations 0.28 eV (22%) too high. In rev-vdW-DF2, 29 differences between them of over 0.2 eV (0.87 on average) were 58% off, and 86% had the right sign. So rev-vdW-DF2 missed our pass mark (0.2 eV and 25%, with differences under 50% off and 85% right in sign). RPBE met it. Trends between faces are barely tested. No measured case had a halogen, a precursor or a large ligand, or was on Mo or a silicide.", "In all 26 whole reactions that were checked against tabulated enthalpies (of metal halides, carbonyls and RuO₄), all four methods put the way from the gaseous precursor to the film too far uphill, by a mean 1.6 to 1.9 eV a molecule (47% to 57% of the mean size). Their spread doesn't show this error, and how it's shared among the steps is unknown.", "A random 162 steps were searched again on PET-MAD alone, about three times as hard and from another seed. In rev-vdW-DF2 its top was over 0.1 eV lower (about 14% of a typical barrier) in 24, and that much higher in 11. Only 10 of the lower ones were converged saddles that lead to the products, and those were at most 0.5 eV lower.", "As a test of the program alone, VASP made r²SCAN+rVV10 single points on the same structures for 1099 steps of smaller fragments without spin. Its barriers differed from our DFT code's by a mean 0.004 eV (0.6% of their mean size), and by at most 0.03."], "outcome": "The top is a saddle that was converged on DFT's forces, with a negative curvature along its mode. DFT relaxations from its two sides gave the structures before and after it. Those could stop at 0.05 eV/Å, so either may be a shelf and no true minimum.", "top_above_the_reactants_eV": {"rev-vdW-DF2": 0.53, "r²SCAN+rVV10": 0.67, "optB88-vdW": 0.61, "RPBE": 0.63, "range": "0.14 eV, 23% of their mean size (0.14 eV without RPBE)"}, "top_above_the_free_molecule_eV": {"rev-vdW-DF2": -2.86, "r²SCAN+rVV10": -3.01, "optB88-vdW": -2.84, "RPBE": -0.56, "range": "2.45 eV, 106% of their mean size (0.17 eV without RPBE)", "signs": "agree"}, "reaction_energy_eV": {"rev-vdW-DF2": -1.01, "r²SCAN+rVV10": -0.99, "optB88-vdW": -0.83, "RPBE": -0.8, "range": "0.21 eV, 23% of their mean size (0.18 eV without RPBE)", "signs": "agree"}, "rates": {"about": "By transition-state theory, at kT/h over the highest in free energy of the top and the two sides, with no tunnelling, diffusion or count of equivalent paths. Where two fragments meet, a constant is per site, and is to be multiplied by both coverages. The adsorbate's atoms vibrate harmonically on a rigid slab, with imaginary modes and those under 50 cm⁻¹ raised to that, which understates the entropy of what is loosely bound.", "°C": [200, 300, 400], "forward": {"rev-vdW-DF2_zero_point_change_to_the_top_eV": -0.07, "rev-vdW-DF2_prefactor_over_the_top_at_300_°C_per_s": "4.4e+12", "log10_rate_constant_per_s": {"rev-vdW-DF2": [7.6, 8.5, 9.2], "r²SCAN+rVV10": [6.2, 7.3, 8.1], "optB88-vdW": [6.8, 7.8, 8.6], "RPBE": [6.6, 7.7, 8.5], "range": [1.4, 1.2, 1.1], "range_without_RPBE": [1.4, 1.2, 1.1]}}, "backward": {"rev-vdW-DF2_zero_point_change_to_the_top_eV": 0.0, "rev-vdW-DF2_prefactor_over_the_top_at_300_°C_per_s": "3.5e+12", "log10_rate_constant_per_s": {"rev-vdW-DF2": [-3.9, -1.0, 1.0], "r²SCAN+rVV10": [-5.2, -2.1, 0.1], "optB88-vdW": [-2.9, -0.2, 1.7], "RPBE": [-2.7, 0.0, 1.8], "range": [2.5, 2.1, 1.7], "range_without_RPBE": [2.3, 1.9, 1.6]}}, "from_the_gas": {"about": "Of an ideal gas that is trapped at every collision, and then either leaves or takes this step, on 15 sites a nm².", "collisions_per_site_and_s_at_10_Pa": [5600.0, 5100.0, 4700.0], "log10_chance_per_collision": {"rev-vdW-DF2": [0.0, 0.0, 0.0], "r²SCAN+rVV10": [0.0, 0.0, 0.0], "optB88-vdW": [0.0, 0.0, 0.0], "RPBE": [-2.7, -3.6, -4.2], "range": [2.7, 3.6, 4.2], "range_without_RPBE": [0.0, 0.0, 0.0]}}}, "in_rev-vdW-DF2": {"apart": {"Ti(N(CH3)2)2Cl2*": "Ti to 3 Ti; N to 1 Ti (×2); Cl to 1 Ti", "Ti(N(CH3)2)Cl2*": "Ti to 3 Si and 4 Ti; N to 1 Ti; Cl to 1 Ti (×2)", "N(CH3)2*": "C to 1 Ti (×2); H to 1 Ti (×2); N to 3 Ti"}, "along_the_path": {"before": {"eV_against_the_top_on_the_structures_mesh": -0.18, "parting_Ti1–N15_Å": 2.15, "bonded": "Ti to 2 Si and 3 Ti; C to 1 Ti; H to 1 Ti; N to 1 Ti (×2); Cl to 1 Ti"}, "top": {"eV_against_the_top_on_the_structures_mesh": 0.0, "parting_Ti1–N15_Å": 2.7, "bonded": "Ti to 3 Si and 4 Ti; C to 1 Ti; H to 1 Ti; N to 1 Ti (×2); Cl to 1 Ti"}, "after": {"eV_against_the_top_on_the_structures_mesh": -1.59, "parting_Ti1–N15_Å": 4.49, "bonded": "Ti to 3 Si and 4 Ti; C to 1 Ti (×3); H to 1 Ti (×3); N to 1 Ti; N to 3 Ti; Cl to 1 Ti (×2)"}}, "at_the_top": {"bonds_to_the_slab_Å": {"Ti1–Si(s)": [2.69, 3.03, 3.1], "Ti1–Ti(s)": [2.91, 3.09, 3.14, 3.41], "C2–Ti(s)": [2.51], "H5–Ti(s)": [2.1], "N6–Ti(s)": [2.05], "N15–Ti(s)": [1.98], "Cl20–Ti(s)": [2.39]}, "own_bonds_Å": {"C2–H5": 1.16, "Ti1–N6": 2.19, "C2–N6": 1.46, "N6–C7": 1.48, "C11–N15": 1.47, "N15–C16": 1.48, "Ti1–Cl20": 2.5, "Ti1–Cl21": 2.32}, "bader_charge_e": -0.73, "bader_charges_e": {"Ti1": 1.57, "C2": 0.27, "N6": -1.15, "C7": 0.3, "C11": 0.3, "N15": -1.14, "C16": 0.28, "Cl20": -0.65, "Cl21": -0.59}, "work_function_eV": {"clean": 4.54, "with_it": 4.41}, "d_band_centre_of_the_bonded_atoms_when_clean_eV": 1.02, "moment_of_the_cell_μB": {"clean": 2.07, "with_it": 1.86}, "largest_move_of_a_slab_atom_Å": 0.33, "wavenumbers_cm-1": "94i 61 72 81 86 100 134 157 162 180 188 194 200 217 224 231 259 266 275 287 300 330 348 358 420 497 507 868 886 1008 1024 1046 1067 1092 1097 1099 1105 1173 1201 1305 1369 1386 1393 1406 1414 1424 1426 1430 1431 1446 1472 2301 2868 2896 2907 2929 2934 2955 2964 2975 2995 2997 3010", "structure_Å": "Ti1 0.00 0.00 1.68; C2 1.01 -2.89 2.45; H3 1.74 -2.27 2.99; H4 0.75 -3.79 3.03; H5 1.60 -3.30 1.54; N6 -0.17 -2.16 2.02; C7 -1.35 -2.52 2.83; H8 -1.18 -2.25 3.88; H9 -2.23 -1.98 2.46; H10 -1.55 -3.60 2.74; C11 0.83 3.11 2.83; H12 1.43 4.02 2.99; H13 0.55 2.70 3.82; H14 -0.10 3.37 2.30; N15 1.61 2.13 2.06; C16 2.82 1.77 2.84; H17 3.41 1.01 2.31; H18 3.45 2.67 2.97; H19 2.54 1.38 3.83; Cl20 -2.18 1.02 2.37; Cl21 0.50 -0.06 3.95; Ti(s) -0.18 0.10 -1.22; Ti(s) 1.93 1.92 0.12; Ti(s) 0.27 -2.62 0.07; Ti(s) -2.80 1.08 0.06; Si(s) 1.95 -0.69 -0.03; Si(s) -2.01 -1.31 -0.17; Si(s) -0.54 2.39 -0.21"}}, "doubts": ["Some of these results are doubtful; see the notes after them."], "notes_on_the_results": {"doubts": ["Ti(N(CH3)2)2Cl2* has no spin in r²SCAN+rVV10, which would make the slab a stronger magnet. Its energy includes rev-vdW-DF2's change with spin less the clean slab's, of 0.00 eV.", "Ti(N(CH3)2)Cl2* has no spin in r²SCAN+rVV10, which would make the slab a stronger magnet. Its energy includes rev-vdW-DF2's change with spin less the clean slab's, of -0.04 eV.", "Ti(N(CH3)2)Cl2* had the program's warning on its electronic state: unconfirmed state.", "N(CH3)2* has no spin in r²SCAN+rVV10, which would make the slab a stronger magnet. Its energy includes rev-vdW-DF2's change with spin less the clean slab's, of -0.04 eV.", "N(CH3)2* had the program's warning on its electronic state: unconfirmed state.", "The top has no spin in r²SCAN+rVV10, which would make the slab a stronger magnet. Its energy includes rev-vdW-DF2's change with spin less the clean slab's, of -0.01 eV.", "The top had the program's warning on its electronic state: unconfirmed state.", "On PET-MAD the molecule broke as it landed in 26 of 112 tries, so it probably also has a faster way to split than this one."]}, "run_times": ["a search for a fragment's poses with the learned potential PET-MAD (111 atoms): 1,988 s on 16 vCPUs (AMD EPYC).", "a search for a step's saddles with the learned potential PET-MAD, 2 runs (111 atoms): 2,021 to 2,214 s each on 16 vCPUs (AMD EPYC, Intel Xeon).", "rev-vdW-DF2 search for a saddle and its ends in our DFT code, with the learned potential PET-MAD choosing the steps, 4 runs (111 atoms): 3,151 to 7,106 s each on 16 vCPUs (AMD EPYC, Intel Xeon).", "rev-vdW-DF2 relaxation of a slab in our DFT code (90 atoms): 360 s on 16 vCPUs (AMD EPYC).", "rev-vdW-DF2 single point on a slab in our DFT code, with a search for lower electronic states, 4 runs (90 to 111 atoms): 38 to 9,352 s each on 16 vCPUs (AMD EPYC, Intel Xeon).", "r²SCAN+rVV10 single point on a slab in our DFT code, with a search for lower electronic states, 2 runs (90 to 111 atoms): 225 to 334 s each on 16 vCPUs (AMD EPYC, Intel Xeon).", "optB88-vdW single point on a slab in our DFT code, with a search for lower electronic states (90 atoms): 889 s on 16 vCPUs (AMD EPYC).", "RPBE single point on a slab in our DFT code, with a search for lower electronic states (90 atoms): 1,175 s on 16 vCPUs (AMD EPYC).", "searches for saddles and their ends with a learned potential, and not DFT (111 atoms): 36 s on one shared H100.", "rev-vdW-DF2 single point on a slab in our DFT code, with a search for lower electronic states (111 atoms): 1,306 s on 32 vCPUs (Intel Xeon).", "optB88-vdW single point on a slab in our DFT code, with a search for lower electronic states (111 atoms): 933 s on 32 vCPUs (Intel Xeon).", "RPBE single point on a slab in our DFT code, with a search for lower electronic states (111 atoms): 573 s on 32 vCPUs (AMD EPYC).", "rev-vdW-DF2 force constants of an adsorbate by finite differences in our DFT code, 4 runs (111 atoms): 1,105 to 3,209 s each on 16 vCPUs (AMD EPYC, Intel Xeon)."]}